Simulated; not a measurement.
{"film": "amorphous In–Ga–Zn oxide (In:Ga:Zn = 2:1:2)", "defect": "one H in an oxygen vacancy", "method": "Plane-wave PAW DFT in VASP 6.6.1, with the potentials In_d, Ga_d_GW, Zn, O and H, at 450 eV, in a periodic amorphous cell of about 72 metal atoms, made self-consistent at the one k-point (¼, ¼, ¼). Each run begins with a rough one in PBEsol, which in a charged cell gives a BRMIX warning, as it starts from neutral atoms. Every run is a single point at a structure that r²SCAN relaxed in our DFT code, in a cell that a learned potential had quenched. A defect's structure is a minimum from a search about one site. It needn't be the lowest there, nor its charge the stable one. The cell has one defect for about 100 O, and a uniform background cancels any charge. Its O are matched to the perfect film's by the least movement, which also names any vacant site, and a distance from the defect is from the nearest of that site and its H. r²SCAN and LAK are meta-GGAs, and HSE06 is a screened hybrid. A shift is a core electron's binding energy, as XPS sees it, less its element's mean in the perfect cell. An initial-state shift has no hole, and is that of the depth of r²SCAN's 1s level, for the metals too. A shift with the hole comes from the cost in total energy of taking an electron from one atom's O 1s, In 3d, Ga 2p or Zn 2p shell and out of the cell, while the valence electrons relax, without spin, and the atoms and the other core electrons are held. That cost less the 1s level's depth is set against its mean over eight O, or two atoms of that metal, drawn at random from the perfect cell, and the difference is added to the initial-state shift. A defect's cell is aligned with the perfect one on the levels of the half of the atoms that lie furthest from the defect. The atoms described are any hydroxyl's O, the nearest metal to any H on metal and, where electrons are trapped, the nearby metal or pair of metals whose spheres gain most s electrons in r²SCAN. Beside an H, those must also match the metals that hold the electrons in our DFT code. If that leaves no O or no metal, the most changed one is added, which is that within 4 Å whose 1s level the defect moves most, up or down. In, Ga and Zn count as bonded to O within 2.65, 2.35 and 2.5 Å, and to H within 2.45, 2.2 and 2.25, and H to O within 1.3.", "film's_making": "The film is modelled by 7 cubic, periodic and stoichiometric cells of 161 atoms, with no surface and no hydrogen of their own. A learned potential cooled each from a melt, at 10 K/ps from 1,900 to 700 K, at no pressure. 1 more of this film's cells was dropped for beginning to crystallise. r²SCAN relaxed the cells to zero pressure, though a cube keeps a shear stress of about 1 GPa, and aged them: it put a vacancy (neutral, and +2) or a proton at each O, or a hydride beside each metal atom, relaxed, undid that and relaxed again, and kept any form that was over 0.04 eV lower with no O–O or metal–metal bond. A wider search can still find lower ones. A sputtered or ALD film isn't made so, and its structure may differ.", "known_errors": "An initial-state shift can have the wrong sign beside a defect: in our first 450 or so defects, r²SCAN's hole added 0.4 to 1.0 eV at a hydroxyl, and took 0.3 to 1.0 eV from a metal with trapped electrons, 0.2 ± 0.1 from a hydride's metal and 0.1 ± 0.2 from an O beside a vacancy. Beside a charged defect that was alone, with no free carriers, the shifts would be roughly 0.2 eV higher for each positive charge and lower for each negative one, which can be 100% of them, and that isn't added. The few drawn atoms leave the zero of the shifts with a hole unsure by about 0.04 eV, or 8% of a shift of 0.5 eV. In five defects' cells, a cutoff of 600 eV or four k-points moved r²SCAN's shifts by at most 0.01 eV, or 2% of their mean size. Between gases, such shifts were within about 5% of those of PySCF with all electrons, though each metal had only two or three gases. No larger cell was tried, and no second code has repeated a film.", "lab_check": "Against hydroxyls' measured O 1s shifts in eight crystalline hydroxides and oxyhydroxides, r²SCAN's were 14% (0.16 eV) off on average, mostly too small, which passes our bar of 25%. LAK's and HSE06's were 12% off. In amorphous InGaZnO₄, ZnGa₂O₄ and ZnAl₂O₄, seven separations of O 1s from a metal's line, less the same in that metal's own oxide, were 92% (0.23 eV) off in r²SCAN, which misses that bar, though the sources themselves scatter by 0.1 to 0.3 eV. The shifts of metal–metal bonds in GaSe and InSe had the right sign and were 33% too small, but are too few for a test. No shift at a vacancy or a hydride was checked.", "series": "XPS shifts: single H atoms in oxygen vacancies in amorphous In–Ga–Zn oxide (In:Ga:Zn = 2:1:2)", "cell": {"name": "cell 6, site 117", "atoms_with_no_defect": "In28 Ga14 Zn28 O91", "side_Å": 12.82, "film's_density_g/cm³": 6.03}, "charge": "−1", "hydrogen_is": "H on metal", "metals_about_the_vacant_site_in_the_perfect_film": "In2Zn", "atoms_within_4_Å_of_the_defect_or_described_below,_by_their_numbers_in_this_cell,_xyz_in_Å": "the vacant site: -1.05 -1.18 -1.47; H 160: 0.00 0.00 0.00; Zn 66: 0.61 -0.89 -1.30; In 16: -1.74 0.55 0.04; In 7: -0.64 -1.98 -3.23; O 111: -1.27 0.50 2.18; O 146: -1.35 -3.03 0.41; O 75: 1.88 0.45 -1.92; O 97: -3.18 -0.95 0.33; O 148: -1.81 1.54 -1.85; O 113: 1.46 -2.44 -0.27; Zn 52: -2.42 -3.73 -1.14; O 103: -2.59 -2.09 -4.14; O 124: -1.35 -4.13 -2.72; Zn 61: 2.57 -1.72 1.23; O 81: 0.34 0.05 -4.28; Ga 28: -0.20 1.80 2.92; O 91: 3.47 0.03 0.65; Ga 41: -2.64 -2.32 1.49; Ga 36: 0.32 -3.76 0.54; In 18: -0.74 1.69 -3.58; O 121: 1.49 2.24 2.41; Ga 31: 3.37 0.90 -0.99; O 144: -4.26 -2.92 -1.56; O 118: 2.01 -0.97 2.94; O 143: -3.18 2.02 0.36; Ga 30: -4.75 -1.39 -0.56; O 122: -4.90 -0.29 -2.05", "about_this_form": ["Its H is bonded as at charge +1, and metals nearby trap the two further electrons. Except in Ga-rich films with no In, such forms nearly always lie over their site's form at +1 in HSE06, even with the Fermi level at the conduction edge."], "atoms": [{"line": "O 1s of atom 113", "is": "the most changed O within 4 Å", "neighbours_(and_how_many_O_each_metal_has)": "Ga at 1.93 Å (4 O), Ga at 1.93 Å (4 O), Zn at 2.00 Å (4 O), Zn at 2.05 Å (2 O)", "from_the_defect_Å": 2.86, "in_the_perfect_film": "Ga at 1.90 Å (4 O), Zn at 1.94 Å (4 O), Zn at 2.00 Å (4 O), Ga at 2.05 Å (5 O)", "moved_from_there_Å": 0.2, "initial-state_shift_in_r²SCAN_eV": 0.99, "of_which_the_change_from_the_perfect_film_eV": 0.52, "shift_with_the_hole_eV": {"r²SCAN": 1.08, "LAK": 1.06, "HSE06": 1.11}}, {"line": "Zn 2p of atom 66", "is": "a metal with a share of the trapped electrons", "neighbours": "O at 1.95 and 2.05 Å; H at 1.69 Å; nearest metal In at 2.54 Å", "from_the_defect_Å": 1.69, "in_the_perfect_film": "O at 1.96, 1.97, 2.00 and 2.00 Å; nearest metal In at 2.90 Å", "moved_from_there_Å": 0.67, "s_electrons_gained_in_r²SCAN": 0.1, "initial-state_shift_in_r²SCAN_eV": 1.25, "of_which_the_change_from_the_perfect_film_eV": 1.42, "shift_with_the_hole_eV": {"r²SCAN": 0.47, "LAK": 0.38, "HSE06": 0.45}}, {"line": "In 3d of atom 7", "is": "a metal with a share of the trapped electrons", "neighbours": "O at 2.10, 2.15, 2.32 and 2.49 Å; nearest metal Zn at 2.54 Å", "from_the_defect_Å": 1.97, "in_the_perfect_film": "O at 2.04, 2.15, 2.19, 2.20, 2.23 and 2.24 Å; nearest metal Zn at 3.03 Å", "moved_from_there_Å": 0.09, "s_electrons_gained_in_r²SCAN": 0.21, "initial-state_shift_in_r²SCAN_eV": -0.05, "of_which_the_change_from_the_perfect_film_eV": 0.52, "shift_with_the_hole_eV": {"r²SCAN": -0.48, "LAK": -0.51, "HSE06": -0.55}}], "other_atoms_within_4_Å": {"columns": "the atom (and its neighbours), its distance from the defect in Å, its initial-state shift in r²SCAN, and the change in that from the perfect film, in eV", "rows": ["In 16 (4 O and 1 H, was 5 O) 1.82 0.29 1.01", "O 111 (In2Ga, was InGaZn) 2.58 -0.15 0.24", "O 146 (Ga2Zn) 2.66 0.69 0.39", "O 75 (GaZn2) 2.73 -0.04 -0.08", "O 97 (InGa2) 2.80 0.37 0.08", "O 148 (In2Zn) 2.85 -0.22 0.49", "Zn 52 (4 O) 2.91 0.27 0.28", "O 103 (In3Zn) 3.21 0.13 0.22", "O 124 (In3Zn) 3.21 0.14 0.10", "Zn 61 (4 O) 3.33 0.41 0.28", "O 81 (In3Zn) 3.36 0.00 -0.16", "Ga 28 (4 O) 3.43 -0.27 0.27", "O 91 (InGaZn2) 3.54 0.42 0.04", "Ga 41 (4 O) 3.55 0.47 0.30", "Ga 36 (4 O) 3.55 0.47 0.27", "In 18 (4 O) 3.58 0.07 0.39", "O 121 (In2Ga) 3.61 0.05 0.22", "Ga 31 (4 O) 3.62 -0.10 -0.08", "O 144 (InGaZn2) 3.66 0.33 0.04", "O 118 (InGaZn) 3.69 0.01 0.29", "O 143 (InGaZn2) 3.78 0.06 0.37", "Ga 30 (4 O) 3.81 0.06 0.15", "O 122 (In2Ga) 3.99 -0.02 0.00"]}, "initial-state_shifts_in_r²SCAN_of_the_cell's_90_O": {"mean_change_from_the_perfect_film_of_the_15_within_4_Å_eV": 0.18, "greatest_eV": {"here": 0.99, "at_the_same_sites_in_the_perfect_film": 0.73}, "number_over_+0.8_eV": {"here": 1, "at_the_same_sites_in_the_perfect_film": 0}}, "rough_addition_to_the_shifts_beside_the_defect_if_it_were_alone,_with_no_background_or_free_carriers,_as_a_point_charge_in_the_film's_calculated_static_permittivity_eV": -0.2, "mean_seconds_for_one_hole_on_16_vCPUs,_with_the_last_two_starting_from_r²SCAN's_orbitals": {"the start in PBEsol": 190, "r²SCAN": 321, "LAK": 367, "HSE06": 2157}, "run_times": ["r²SCAN ground state, with core levels and field gradients, in VASP, 2 runs (161 atoms): 481 to 761 s each on 16 vCPUs (AMD EPYC, Intel Xeon).", "single points with a core hole in r²SCAN, then LAK, then HSE06, in VASP, 3 runs (161 atoms): 2,877 to 3,217 s each on 16 vCPUs (AMD EPYC, Intel Xeon).", "LAK ground state, with core levels and field gradients, in VASP (161 atoms): 644 s on 16 vCPUs (AMD EPYC).", "HSE06 ground state, with core levels and field gradients, in VASP (161 atoms): 3,280 s on 16 vCPUs (AMD EPYC)."]}